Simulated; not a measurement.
{"formula": "Cu2MgSiS4", "space_group": "Pmn2_1", "property": "an insulator's quasiparticle gap, with spin–orbit coupling", "method": {"name": "G₀W₀ with spin–orbit coupling, starting from the crystal as relaxed in r²SCAN", "program": "dft", "run_in": "G₀W₀ with spin–orbit coupling", "as_run": ["G₀W₀ from r²SCAN, by the DFT code, on the structure that r²SCAN relaxed in the DFT code, with the screening's full dependence on frequency and without phonons. Each band edge is then moved as spin–orbit coupling moves it in r²SCAN."], "by_quantity": ["band gap, least direct gap: G₀W₀ from r²SCAN, plus r²SCAN's shift by spin–orbit coupling"], "in_general": "One step of many-body perturbation theory corrects the band edges, usually r²SCAN's. With elements beyond Ni, each then moves as spin–orbit coupling moves it in r²SCAN. Excitons and phonons are left out. On 23 heavy-atom crystals it missed measured gaps by 0.2 eV on average and 0.9 at worst, mostly too wide. Beyond those, CsF's was 0.8 too narrow. Those tests extrapolated the basis, where this calculation takes the DFT code's correction for it, and their errors needn't hold where compact d or f levels form a band edge. The DFT code calculates the quasiparticle levels, and r²SCAN's with and without the coupling. Our own scripts extrapolate the first in k-points, apply the DFT code's correction for the incomplete basis, interpolate them onto the crystal's denser bands, and add the coupling's effect.", "caveats": ["No parameter was fitted to measurement, but r²SCAN is G₀W₀'s usual start here because it came nearest to measured gaps in tests, which may have included this crystal."]}, "notes": ["G₀W₀ from r²SCAN, by the DFT code, on the structure that r²SCAN relaxed in the DFT code, with the screening's full dependence on frequency and without phonons. Each band edge is then moved as spin–orbit coupling moves it in r²SCAN."], "caution": "Some of these results are doubtful; see the notes after them.", "structure": {"cell": {"a": 7.543, "b": 6.406, "c": 6.17}, "sites": [["Cu", "4b", 0.2479, 0.1766, 0], ["Mg", "2a", 0, 0.3439, 0.4897], ["Si", "2a", 0, 0.678, 0.9919], ["S", "2a", 0, 0.3587, 0.889], ["S", "2a", 0, 0.6953, 0.3389], ["S", "4b", 0.2284, 0.8379, 0.8691]], "relaxed_in": "r²SCAN", "starting_structure": "a measured one from the Crystallography Open Database"}, "values": {"band_gap_by_G₀W₀_plus_r²SCAN's_shift_by_spin–orbit_coupling_in_eV": 3.21, "least_direct_gap_by_G₀W₀_plus_r²SCAN's_shift_by_spin–orbit_coupling_in_eV": 3.21, "excess_of_the_least_direct_gap_over_the_band_gap_by_G₀W₀_plus_r²SCAN's_shift_by_spin–orbit_coupling_in_eV": 0}, "notes_on_the_results": {"notes": ["Band gap in G₀W₀, with spin–orbit coupling: 3.21 eV, direct, at Γ. Without the coupling the band gap is 3.22 eV. The steps and the error that follow are of that gap.", "In r²SCAN, G₀W₀'s two edge states lie 2.22 eV apart. With bare exact exchange in place of r²SCAN's exchange and correlation they would lie 11.9 eV apart, so screening takes back 8.7 eV. The quasiparticles' weights Z are 0.72 at the top and 0.80 at the bottom.", "Convergence: 16 k-points, with the screening and the empty bands cut off at 100 eV, give an unconverged 2.69 eV between the final edge states. Extrapolating the mesh, from 8 and 16 points, changes that by +0.02 eV. The DFT code's own correction for the incomplete basis, taken from two further runs on that finer mesh, one without it and one with it and with the program's own choice of bands and screening cutoff, changes those states' separation by +0.51 eV. The numerical error is about ±0.25 eV, mostly from the basis. That error's share from the basis isn't measured for this crystal, but is taken as 40% of the correction, and at least 0.25 eV.", "The compact d levels of Cu converge very slowly with the basis in GW, so where they form a band edge, the gap rests on the DFT code's correction for that basis, and may be off by a few tenths of an eV."], "on_the_method": {"caveats": ["The compact d levels of Cu converge very slowly with the basis in GW, so where they form a band edge, the gap rests on the DFT code's correction for that basis, and may be off by a few tenths of an eV.", "The numerical error is about ±0.25 eV, mostly from the basis. That error's share from the basis isn't measured for this crystal, but is taken as 40% of the correction, and at least 0.25 eV."], "uncertainty_of_the_calculation": {"band gap": "0.25 eV"}}}, "run_times": {"this_calculation": ["G₀W₀@r²SCAN quasiparticle energies with their ground state (16 atoms, 8 k-points, 753 bands, 100 eV screening cutoff): 52 s on 4 vCPUs (AMD EPYC).", "G₀W₀@r²SCAN quasiparticle energies with their ground state (16 atoms, 16 k-points, 753 bands, 100 eV screening cutoff): 39 s on 16 vCPUs (AMD EPYC).", "G₀W₀@r²SCAN quasiparticle energies without the basis correction, with their ground state (16 atoms, 16 k-points, 753 bands, 100 eV screening cutoff): 2.4 min on 4 vCPUs (Intel Xeon).", "G₀W₀@r²SCAN quasiparticle energies with the basis correction, with their ground state (16 atoms, 16 k-points, 470 bands, 101 eV screening cutoff): 2.1 min on 4 vCPUs (Intel Xeon).", "r²SCAN single point with band energies (16 atoms, 36 k-points, bands at 2 k-points): 8 s on 4 vCPUs (AMD EPYC).", "r²SCAN+SOC single point with band energies (16 atoms, 36 k-points, with a search for the band edges over many further k-points): 15 s on 16 vCPUs (AMD EPYC).", "Together these used 36 vCPU-minutes."]}}